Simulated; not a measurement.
{"formula": "Ti2Te", "space_group": "C2/m", "property": "vacancy", "of": {"defect": "Ti vacancy", "charge": 0}, "method": {"name": "r²SCAN supercell, relaxed in a fixed cell", "program": "dft", "known_error": "In 25 pure metals the vacancy's energy was 0.3 eV from the measured one on average and up to 1.1 eV off; no alloy or metallic compound was checked, and of magnetic compounds only two oxides, whose O vacancies were 0.3 and 0.9 eV too high."}, "notes": ["An element's sites are numbered in the order in which the structure lists them.", "The values leave out spin–orbit coupling.", "The remaining notes are on the crystal's structure and ground state.", "r²SCAN can give a metal moments that are too large, or that the real one lacks, and can choose the wrong order."], "caution": "The crystal's structure or ground state is in some doubt; see the notes after the results.", "structure": {"cell": {"a": 14.3, "b": 3.676, "c": 9.449, "beta": 91.25}, "sites": [["Ti", "4i", 0.082, 0, 0.4198], ["Ti", "4i", 0.2106, 0, 0.1309], ["Ti", "4i", 0.262, 0, 0.6058], ["Ti", "4i", 0.4053, 0, 0.3632], ["Te", "4i", 0.1469, 0, 0.8537], ["Te", "4i", 0.4257, 0, 0.8036]], "relaxed_in": "r²SCAN", "starting_structure": "a calculated one from the Open Quantum Materials Database"}, "values": {"formation_energy_with_its_atom_put_in_its_element_eV": null, "element_as": null, "change_of_net_moment_muB": null}, "ground_state": {"method": "r²SCAN", "program": "dft", "energy_above_hull_meV_per_atom": 33, "magnetic_order": "antiferromagnetic"}, "notes_on_the_results": {"notes": ["Its energy isn't settled. It changes the moments of atoms over 5.1 Å away by up to 0.8 μB, so the supercell has left the crystal's magnetic state. In a supercell of 72 atoms that repeats every 9.4 Å, the calculation gave 0.83 eV for the vacancy on Ti2, against ω-Ti (space group P6/mmm, lower in r²SCAN than its usual form). The cell's net moment changed by 0.69 μB. A lone vacancy's energy in this crystal may be very different, so nothing here counts as a value. A learned potential (PET-OMat) gave DFT its first guess.", "The remaining notes are on the crystal's structure and ground state.", "Only estimates put some other structures of this formula higher, so one may still be lower. They rest partly on a stored DFT result in the DFT code's r²SCAN+D4, shifted by a fit to the scale of the DFT code's r²SCAN, and partly on a structure that a learned potential relaxed, and DFT didn't."]}, "run_times": {"this_property": ["The learned potential PET-OMat, relaxations of a supercell with a vacancy (71 atoms, 4 defect positions): 27 s on 16 vCPUs (Intel Xeon).", "r²SCAN relaxation in a fixed cell, 2 runs (12 k-points, spin-polarised): 5.8 min (72 atoms, 4 steps) and 10 min (71 atoms, 6 steps) on 16 vCPUs (Intel Xeon).", "r²SCAN single point, 4 runs (spin-polarised): from 28 s (24 atoms, 36 k-points) to 12 min (71 atoms, 96 k-points) on 16 vCPUs (Intel Xeon), summing to 18 min.", "Together these used 9.3 vCPU-hours.", "Its runs, timed or not, include those on the perfect crystal, but not any shared ones behind its element's energy."]}}